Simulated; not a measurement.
{"formula": "AgMnS2", "space_group": "C2/m", "property": "surface energy and work function", "of": {"face": "(0 0 1)", "terminations": ["S, with Mn at 1.31 Å beneath it as cut", "Ag, with S at 2.28 Å beneath it as cut"]}, "method": {"name": "r²SCAN on a slab", "program": "dft", "known_error": "In our r²SCAN tests on four faces of Fe and Ni, work functions were 0.25 to 1.0 eV too low, and Fe's mean surface energy matched measurement; other magnets' are untested."}, "notes": ["The slab was started in the crystal's magnetic order, and no other was tried at the face.", "The surface stress is rough: in our test on one face of a metal, it went from 0.8 to 1.9 N/m with the mesh and the thickness.", "The moments are sizes, for each element's outermost atoms, however deep those lie. Each is within a sphere whose radius is about 0.4 of its atom's shortest bond, so a change in that bond at the face changes the value by that alone.", "The cut breaks 9.2 Ag–S (2.37 Å) bonds per nm², for the two new faces together.", "The slab's two sides differ, so its energy and stress are their means, and any pair of numbers is in the order of the terminations.", "The slab is bare and stoichiometric. A learned potential (PET-OMat) chose its cut and starting positions, from which r²SCAN relaxed it, with its middle held. A reconstruction may have been missed, and no other thickness was tried.", "The remaining notes are on the crystal's structure and ground state.", "Without a U, r²SCAN can turn an insulating sulfide or selenide with moments into a metal, as r²SCAN did GaV₄S₈ in our tests, though most such metals had no gap in HSE06 either.", "r²SCAN can give a metal moments that are too large, or that the real one lacks, and can choose the wrong order."], "caution": "Some of these results are doubtful; see the notes after them.", "values": {"mean_surface_energy_J_per_m2": 0.76, "work_function_eV": [6.11, 3.87], "mean_tensile_surface_stress_averaged_over_directions_N_per_m": 1.3, "outer_atoms_move_out_from_slab_middle_A": [{"S": -0.07}, {"Ag": {"least": -0.48, "greatest": 1.53}}], "moment_within_spheres_of_topmost_atoms_μB": [{"Mn": 3.33}, {"Mn": {"least": 3.44, "greatest": 3.79}}], "their_moment_within_spheres_in_the_crystal_μB": [{"Mn": 3.64}, {"Mn": 3.64}]}, "structure": {"cell": {"a": 5.976, "b": 3.658, "c": 7.672, "beta": 110.24}, "sites": [["Ag", "2a", 0, 0, 0], ["Mn", "2c", 0, 0, 0.5], ["S", "4i", 0.2463, 0, 0.3174]], "relaxed_in": "r²SCAN", "starting_structure": "a calculated one from the Alexandria database", "slab": {"atoms": 32, "thickness_A": 14.4, "surface_cell": {"a": 5.98, "b": 7.32, "gamma": 90.0}}}, "ground_state": {"method": "r²SCAN", "program": "dft", "energy_above_hull_meV_per_atom": 28, "magnetic_order": "antiferromagnetic"}, "notes_on_the_results": {"notes": ["Relaxing forms new Ag–S bonds of 2.53 Å in place of severed ones, and doubles the face's cell.", "It moves Ag atoms by up to 2.3 Å, so the values are of a face that has rearranged, and may no longer end as it was cut.", "Another cut of this face gives 0.89 J/m².", "The remaining notes are on the crystal's structure and ground state.", "The crystal's relaxation began in space group R-3m with 4 atoms in the primitive cell, and didn't keep that symmetry.", "The pattern of the opposed spins is in doubt, since the order that was lowest in rougher runs seems to lack a change of structure by which the ground state gained.", "Against the structure on which the magnetic orders were first compared, the lowest one's relaxation strains the crystal by up to 11.9% and shifts atoms by up to 0.22 Å."]}, "run_times": {"this_property": ["The learned potential PET-OMat, first guess at the structure, which DFT may not use (8 atoms): 9 s on 4 vCPUs (AMD EPYC).", "The learned potential PET-OMat, screening and relaxations of candidate slabs, 3 runs (at most 96 atoms): from 38 s (1 face) to 6.8 min (14 faces) on 16 vCPUs, summing to 8.4 min.", "r²SCAN relaxation in a fixed cell, 4 runs (spin-polarised, cell with vacuum): from 36 s (16 atoms, 50 k-points, 9 steps) to 5.0 min (32 atoms, 40 k-points, 8 steps) on 16 vCPUs, summing to 12 min.", "r²SCAN single point, 8 runs (spin-polarised): from 17 s (8 atoms, 1,232 k-points) to 4.8 min (32 atoms, 80 k-points, cell with vacuum) on 16 vCPUs, summing to 12 min.", "r²SCAN single point with band energies (32 atoms, 56 k-points, bands at 20 k-points, spin-polarised, cell with vacuum): 2.0 min on 16 vCPUs (Intel Xeon).", "Together these used 9.1 vCPU-hours.", "These runs were for 4 cuts of its faces together."]}}